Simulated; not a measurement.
{"formula": "Zr2Cr4Zn3N3", "space_group": "C2/c", "property": "relaxed structure and formation energy", "method": {"name": "r²SCAN", "program": "dft", "known_error": "On magnetic metals in our tests, it missed measured formation enthalpies by 0.08 eV per atom and volumes by 2% on average. Its competing phases and elements may have used any of our builds. Put on one zero, their energies agreed within 0.13 meV per atom in nine of ten, but about one magnetic run in fifty ended in another state."}, "notes": ["A learned potential took the relaxation's first steps, and DFT finished it. No distortion of lower symmetry was looked for, except any that an order of spins or orbitals brings, so the crystal may be unstable against one.", "The hull is built from a list of measured and predicted phases of these elements, in the same method. Most of those were relaxed by a learned potential and then loosely by DFT, which in a few left the potential's cell as it was.", "In our tests the cohesive energies of 22 transition metals missed by 0.4 eV per atom on average, and a compound carries its elements' errors in proportion.", "The states at the Fermi level are averaged over about 0.1 eV.", "A label such as Cr1 counts that element's sites, in the structure's order.", "Our list of phases has no other structure of this formula, so none was compared.", "r²SCAN can give a metal moments that are too large, or that the real one lacks, and can choose the wrong order.", "r²SCAN puts the magnetic metals Cr, Fe and Co too low in energy beside many of their compounds, so this crystal's energy above the hull may be too high."], "structure": {"cell": {"a": 8.933, "b": 5.124, "c": 13.568, "beta": 102.66}, "sites": [["Zr", "8f", 0.0462, 0.0825, 0.8902], ["Cr", "8f", 0.1113, 0.4165, 0.0834], ["Cr", "8f", 0.2224, 0.4168, 0.4167], ["Zn", "4e", 0, 0.4368, 0.25], ["Zn", "8f", 0.24, 0.1565, 0.2498], ["N", "4c", 0.25, 0.25, 0], ["N", "8f", 0.0827, 0.2484, 0.5]], "relaxed_in": "r²SCAN", "before_relaxation": {"source": "a calculated one from the Open Quantum Materials Database", "space_group": "C2/c", "cell": {"a": 8.907, "b": 5.155, "c": 13.112, "beta": 103.17}, "sites": [["Zr", "8f", 0.0449, 0.084, 0.8843], ["Cr", "8f", 0.1069, 0.417, 0.0719], ["Cr", "8f", 0.2262, 0.4155, 0.4281], ["Zn", "4e", 0, 0.4286, 0.25], ["Zn", "8f", 0.2435, 0.1583, 0.25], ["N", "4c", 0.25, 0.25, 0], ["N", "8f", 0.0829, 0.2488, 0.4998]]}}, "values": {"formation_energy_eV_per_atom": -0.72, "energy_above_hull_meV_per_atom": 118, "cohesive_energy_eV_per_atom": 4.4, "band_gap_eV": 0.0, "states_at_fermi_level_per_eV_per_atom": 0.35, "unenhanced_sommerfeld_coefficient_mJ_per_K2_per_mol_of_atoms": 0.83, "density_g_per_cm3": 6.89, "volume_Å3_per_atom": 12.62, "magnetic_order": "antiferromagnetic", "kind_of_order_is_decided_in_this_method": true, "net_moment_μB_per_formula_unit": 0.0, "dimensions_of_bonding": 3, "is_polar": false, "nearest_neighbours_Å": {"Cr–N": 2.03, "Zr–N": 2.23, "Zn–Zn": 2.57}, "neighbours": {"Zr": "3 N (1 at 2.23, 1 at 2.24 and 1 at 2.25 Å), 8 Cr at 2.98 to 3.08 Å, 6 Zn at 3.08 to 3.26 Å and 2 Zr at 3.37 and 3.71 Å", "Cr1 and Cr2": "3 N at 2.03 to 2.05 Å, 3 Zn at 2.66 Å, 5 Cr at 2.79 to 2.98 Å and 4 Zr at 2.98 to 3.08 Å", "Zn1 and Zn2": "4 Zn at 2.57 to 2.58 Å, 4 Cr at 2.66 Å and 4 Zr at 3.08 to 3.26 Å", "N1 and N2": "4 Cr at 2.03 to 2.05 Å and 2 Zr at 2.23 to 2.25 Å [NCr₄Zr₂ octahedron, angles 86 to 98°]"}, "lowest_mixture_of_other_formulas": [{"formula": "CrZn2", "space_group": "P6_3/mmc", "share_of_atoms": 0.375, "formation_energy_eV_per_atom": -0.114, "structure_is_by_analogy": true}, {"formula": "ZrN", "space_group": "P6_3/mmc", "share_of_atoms": 0.333, "formation_energy_eV_per_atom": -1.953, "structure_is_from": "our own calculations"}, {"formula": "CrN", "space_group": "Fm-3m", "share_of_atoms": 0.167, "formation_energy_eV_per_atom": -0.862, "structure_is_from": "the Materials Project"}, {"formula": "Cr", "share_of_atoms": 0.125}], "energy_above_that_mixture_meV_per_atom": 118}, "notes_on_the_results": {"notes": ["Through its 3 N, Zr shares edges with 1 Zr and 2 Cr, and corners with 1 Zr (Zr–N–Zr 180°) and 8 Cr. Through its 3 N, each Cr shares edges with 1 Zr and 2 Cr, and corners with 4 Zr and 5 Cr (Cr–N–Cr 93 to 180°). That count leaves out Zn.", "The formation energy is relative to ω-Zr (lower in r²SCAN than its usual form), antiferromagnetic bcc Cr, hcp Zn and N₂ molecules.", "The ZrN in the mixture lies 16 meV per atom below a measured form, which is in space group Fm-3m (COD 1538058)."]}, "run_times": {"relaxation_and_ground_state": ["The learned potential PET-OMat, first guess at the structure, which DFT may not use (24 atoms): 7 s on 4 vCPUs (Intel Xeon).", "r²SCAN single point (24 atoms, 36 k-points, spin-polarised): 38 s on 4 vCPUs (Intel Xeon).", "r²SCAN single point, 70 runs: from 17 s (24 atoms, 144 k-points, spin-polarised, light settings) to 7.4 min (24 atoms, 160 k-points, spin-polarised, light settings) on 16 vCPUs, summing to 1.9 h.", "r²SCAN relaxation, 9 runs (24 atoms, spin-polarised): from 33 s (120 k-points, 7 steps) to 2.7 min (144 k-points, 7 steps) on 16 vCPUs, summing to 14 min.", "r²SCAN single point with band energies (24 atoms, 300 k-points, bands at 234 k-points, spin-polarised): 4.9 min on 16 vCPUs (Intel Xeon).", "Together these used 36 vCPU-hours."]}}